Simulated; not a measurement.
{"formula": "Sr3MoN4", "space_group": "C2/c", "property": "surface energy and band edges", "of": {"face": "(1 0 0)", "terminations": ["N, with N at 0.26 Å and Sr at 0.76 Å beneath it as cut", "N, with N at 0.74 Å and Sr at 0.99 Å beneath it as cut"]}, "method": {"name": "r²SCAN on a slab, with HSE06 for the band edges that are marked so", "program": "dft", "known_error": "In our tests on ten faces, ionisation energies were on average 0.4 eV off in HSE06 and 0.8 in r²SCAN, and up to 1.1 and 1.7 too low (MgO), and seven faces' affinities 0.3 and 0.4 eV off on average, and up to 0.9 and 1.2; the surface energy is untested."}, "notes": ["The band edges are the crystal's own, and leave out the face's states in the gap, which either side may hold.", "The slab's two sides differ, so its energy and stress are their means, and any pair of numbers is in the order of the terminations.", "The slab is bare and stoichiometric. A learned potential (PET-OMat) chose its cut and starting positions, from which r²SCAN relaxed it, with its middle held. A reconstruction may have been missed.", "The remaining notes are on the crystal's structure and ground state.", "The gap in r²SCAN is typically 20 to 30% too narrow, by our tests."], "caution": "Some of these results are doubtful; see the notes after them.", "values": {"mean_surface_energy_J_per_m2": 0.94, "ionisation_energy_eV": [4.45, 4.44], "electron_affinity_eV": [2.1, 2.09], "ionisation_energy_hse06_eV": [4.9, 4.87], "electron_affinity_hse06_eV": [1.89, 1.86], "filled_surface_states_above_valence_top_eV": 0.47, "empty_surface_states_below_conduction_bottom_eV": 0.5, "mean_tensile_surface_stress_averaged_over_directions_N_per_m": -0.4, "outer_atoms_move_out_from_slab_middle_A": [{"N": -0.33}, {"N": -0.33}]}, "structure": {"cell": {"a": 17.855, "b": 10.307, "c": 9.899, "beta": 98}, "sites": [["Sr", "4e", 0, 0.0136, 0.25], ["Sr", "8f", 0.0219, 0.3392, 0.588], ["Sr", "8f", 0.1537, 0.2344, 0.0998], ["Sr", "8f", 0.1773, 0.1279, 0.4542], ["Sr", "8f", 0.1859, 0.4651, 0.7983], ["Mo", "4e", 0, 0.3346, 0.25], ["Mo", "8f", 0.1758, 0.1479, 0.7882], ["N", "8f", 0.0505, 0.2224, 0.3776], ["N", "8f", 0.065, 0.4335, 0.1568], ["N", "8f", 0.0978, 0.2536, 0.8359], ["N", "8f", 0.1396, 0.0023, 0.6921], ["N", "8f", 0.2348, 0.2468, 0.684], ["N", "8f", 0.2396, 0.0947, 0.9432]], "relaxed_in": "r²SCAN", "starting_structure": "a measured one from the Crystallography Open Database", "slab": {"atoms": 144, "thickness_A": 26.5, "surface_cell": {"a": 9.9, "b": 10.31, "gamma": 90.0}}}, "ground_state": {"method": "r²SCAN", "program": "dft", "energy_above_hull_meV_per_atom": 0, "magnetic_order": "none"}, "notes_on_the_results": {"notes": ["The surface stress isn't converged with thickness: a thinner slab gives -0.2 N/m.", "The cut breaks 11.8 Sr–N (2.48 to 2.78 Å) bonds per nm², besides 2.0 Sr–N (3.31 Å) contacts, for the two new faces together."]}, "run_times": {"this_property": ["The learned potential PET-OMat, first guess at the structure, which DFT may not use (48 atoms): 17 s on 4 vCPUs (AMD EPYC).", "The learned potential PET-OMat, screening and relaxations of candidate slabs, 4 runs: from 2.5 min (at most 128 atoms, 1 face) to 19 min (at most 200 atoms, 6 faces) on 16 vCPUs (AMD EPYC), summing to 40 min.", "r²SCAN relaxation in a fixed cell, 8 runs (cell with vacuum): from 59 s (96 atoms, 4 k-points, 5 steps) to 8.0 min (144 atoms, 9 k-points, 9 steps) on 16 vCPUs, summing to 22 min.", "r²SCAN single point, 2 runs (96 atoms, cell with vacuum): 4 s (4 k-points) and 4 s (6 k-points) on one H100 GPU.", "r²SCAN single point, 2 runs (48 atoms): 14 s (12 k-points) and 99 s (18 k-points) on 4 vCPUs (Intel Xeon).", "r²SCAN single point, 13 runs: from 9 s (48 atoms, 18 k-points) to 4.8 min (144 atoms, 9 k-points, cell with vacuum) on 16 vCPUs, summing to 20 min.", "r²SCAN single point with band energies, 5 runs: from 10 s (48 atoms, 18 k-points, bands at 1 k-point) to 11 min (144 atoms, 9 k-points, bands at 14 k-points, cell with vacuum) on 16 vCPUs (Intel Xeon), summing to 30 min.", "r²SCAN single point with band energies (48 atoms, 8 k-points, bands at 1 k-point): 15 s on 4 vCPUs (AMD EPYC).", "HSE06 single point (48 atoms, 15 k-points): 25 s on 32 vCPUs (AMD EPYC).", "HSE06 single point, 3 runs (96 atoms, 4 k-points, cell with vacuum): 2.5 to 4.1 min each on 16 vCPUs, summing to 9.5 min.", "Together these used 33 vCPU-hours and 8 s of an H100.", "These runs were for 4 cuts of its faces together."]}}